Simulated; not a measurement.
{"formula": "C12H15Br3", "space_group": "P-1", "property": "spin–orbit splittings at the band edges", "method": {"name": "r²SCAN with spin–orbit coupling", "program": "dft", "known_error": "In our tests on 11 semiconductors with no atom heavier than tellurium, r²SCAN's split-off energies were typically 5% under the measured ones (in Carrier and Wei, arXiv:cond-mat/0403409), while its gaps are usually too narrow, and its spin splittings have had only one test against measurement (Sakano et al., arXiv:1205.3005)."}, "notes": ["The bands, and so the gap, were made self-consistent with spin–orbit coupling, with no atom moved.", "The crystal has an inversion, which with time reversal keeps every level twofold, so no band's spins are split.", "Coordinates of k are in the reciprocal axes of the conventional cell.", "The remaining notes are on the crystal's structure and ground state.", "In a crystal of molecules, the gap in r²SCAN+rVV10 was typically 35 to 45% narrower than by G₀W₀ in our tests."], "values": {"r²SCAN_gap_without_the_coupling_eV": 3.31, "r²SCAN_gap_with_the_coupling_eV": 3.31, "valence_top_at": "zone-boundary point k = (0, 0, 0.5)", "conduction_bottom_at": "Γ", "valence_spin_splitting_meV": 0, "valence_spin_splitting_coefficient_α_eV_Å": 0, "conduction_spin_splitting_meV": 0, "conduction_spin_splitting_coefficient_α_eV_Å": 0}, "structure": {"cell": {"a": 9.338, "b": 9.377, "c": 9.382, "alpha": 118.23, "beta": 108.58, "gamma": 101.57}, "sites": [["C", "2i", 0.0038, 0.1093, 0.362], ["C", "2i", 0.0755, 0.3045, 0.2115], ["C", "2i", 0.087, 0.8552, 0.8949], ["C", "2i", 0.1237, 0.9458, 0.8187], ["C", "2i", 0.1587, 0.8317, 0.1599], ["C", "2i", 0.2042, 0.9171, 0.0725], ["C", "2i", 0.2797, 0.0879, 0.9105], ["C", "2i", 0.3116, 0.1862, 0.8278], ["C", "2i", 0.3618, 0.0574, 0.1655], ["C", "2i", 0.4004, 0.1383, 0.0808], ["C", "2i", 0.4315, 0.7173, 0.8234], ["C", "2i", 0.4912, 0.1219, 0.3525], ["H", "2i", 0.0066, 0.9993, 0.6224], ["H", "2i", 0.0257, 0.759, 0.1], ["H", "2i", 0.0642, 0.3982, 0.1759], ["H", "2i", 0.1204, 0.3774, 0.3594], ["H", "2i", 0.1308, 0.1795, 0.3976], ["H", "2i", 0.1729, 0.2669, 0.185], ["H", "2i", 0.2127, 0.9218, 0.3083], ["H", "2i", 0.2461, 0.273, 0.844], ["H", "2i", 0.2667, 0.0948, 0.6799], ["H", "2i", 0.3372, 0.7151, 0.7176], ["H", "2i", 0.3859, 0.7119, 0.9145], ["H", "2i", 0.4082, 0.9185, 0.656], ["H", "2i", 0.4423, 0.0711, 0.418], ["H", "2i", 0.4423, 0.271, 0.8904], ["H", "2i", 0.4514, 0.7326, 0.5541], ["Br", "2i", 0.0241, 0.7128, 0.4325], ["Br", "2i", 0.2469, 0.6473, 0.1294], ["Br", "2i", 0.4399, 0.4808, 0.6884]], "relaxed_in": "r²SCAN+rVV10", "starting_structure": "a measured one from the Crystallography Open Database"}, "ground_state": {"method": "r²SCAN+rVV10", "program": "dft", "energy_above_hull_meV_per_atom": 81, "magnetic_order": "none"}, "notes_on_the_results": {"notes": ["Without the coupling, neither edge is a threefold level that lies clear of the other bands, so no split-off energy is given."]}, "run_times": {"this_property": ["r²SCAN single point, 2 runs (60 atoms): 18 s (3×3×3 k-mesh) and 31 s (4×4×4 k-mesh) on 16 vCPUs (Intel Xeon).", "r²SCAN single point with band energies, 3 runs (60 atoms, 3×3×3 k-mesh): from 32 s (bands at 45 k-points) to 47 s (bands at 106 k-points) on 16 vCPUs (Intel Xeon), summing to 2.1 min.", "r²SCAN+SOC single point with band energies (60 atoms, 3×3×3 k-mesh, with a search for the band edges over many further k-points): 36 s on 16 vCPUs (Intel Xeon).", "Together these used 56 vCPU-minutes."]}}